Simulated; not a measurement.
{"material": "amorphous La₅₃Si₃₀Ta₁₇ oxide", "nominal_atomic_percent": {"La": 18.79, "O": 64.54, "Si": 10.64, "Ta": 6.03}, "how_its_cells_were_made": "The learned potential PET-MAD-S 1.6 cooled 6 melts of about 100 atoms (starting temperature 3800 to 4100 K) at 84 to 91 K/ps, with its pressure corrected to DFT's, to 45% of their starting temperature, and then to 300 K in a few ps. VASP, in r²SCAN+rVV10 without spin, then relaxed each glass's atoms and volume at 0 K. Springs kept the hot anions from pairing. So fast a quench leaves more disorder than a real glass has, and the composition may really crystallise or unmix.", "cell": "Number 6 of 6. One cell's values scatter about the glass's.", "atoms_in_the_cell": {"La": 18, "O": 64, "Si": 11, "Ta": 6}, "structure": {"method": "A learned potential's quench, last relaxed in r²SCAN+rVV10 by our DFT code.", "cubic_cell_side_angstrom": 11.32, "positions_angstrom": {"La": [[9.4, 4.74, 0.86], [8.52, 0.04, 5.23], [10.75, 1.22, 1.91], [0.62, 6.65, 9.59], [5.66, 8.03, 3.47], [2.34, 3.39, 4.43], [10.18, 3.39, 7.77], [3.85, 7.62, 0.15], [0.06, 6.14, 5.58], [0.1, 7.98, 1.96], [3.15, 10.59, 2.55], [7.54, 7.74, 7.44], [5.21, 0.82, 9.11], [1.8, 0.51, 7.32], [1.74, 2.22, 10.47], [3.49, 6.65, 7.04], [6.61, 1.91, 1.86], [6.68, 4.21, 5.58]], "O": [[7.86, 6.03, 2.56], [7.22, 0.03, 7.93], [0.32, 4.26, 11.08], [11.28, 3.68, 5.04], [8.67, 0.27, 2.64], [5.95, 4.28, 3.38], [3.32, 7.87, 2.52], [0.79, 2.22, 8.33], [1.35, 2.94, 2.03], [3.81, 2.92, 9.38], [2.18, 5.16, 5.86], [5.64, 5.69, 7.46], [9.12, 2.26, 0.43], [6.76, 1.84, 10.63], [11.32, 8.96, 10.85], [6.2, 10.71, 5.38], [7.08, 10.82, 0.92], [5.2, 8.64, 6.85], [1.37, 7.31, 4.04], [10.64, 0.79, 4.37], [9.26, 8.88, 6.24], [4.04, 6.7, 4.7], [5.39, 4.98, 10.12], [5.46, 6.37, 1.66], [4.26, 0.02, 6.73], [2.71, 0.16, 9.48], [9.19, 9.29, 1.12], [9.5, 3.1, 2.97], [7.01, 4.11, 1.07], [0.56, 10.25, 8.56], [4.43, 1.24, 3.36], [6.78, 1.81, 4.58], [2.63, 5.26, 2.91], [3.01, 5.59, 9.2], [0.51, 10.24, 5.81], [8.12, 5.41, 7.67], [3.11, 4.26, 0.14], [9.97, 8.16, 8.7], [0.81, 7.85, 7.11], [2.44, 9.53, 0.65], [11.12, 5.33, 7.87], [0.81, 0.33, 0.11], [7.63, 7.81, 9.9], [7.33, 6.83, 5.0], [0.77, 10.4, 3.06], [9.94, 6.87, 11.24], [6.5, 3.08, 7.86], [9.85, 7.35, 3.77], [2.43, 8.44, 9.61], [1.94, 0.82, 4.75], [4.75, 0.55, 0.81], [9.03, 1.58, 9.17], [8.33, 3.93, 9.88], [8.92, 10.36, 9.81], [4.02, 9.71, 4.65], [8.93, 2.73, 5.7], [5.08, 9.34, 1.49], [4.43, 2.75, 5.75], [9.08, 5.03, 4.7], [11.24, 5.48, 2.18], [9.77, 11.18, 7.36], [7.56, 9.37, 3.25], [5.35, 10.08, 10.25], [1.69, 6.62, 0.56]], "Si": [[5.54, 10.5, 0.45], [2.83, 6.77, 3.6], [8.7, 0.06, 8.58], [8.25, 2.35, 10.39], [6.43, 5.18, 2.12], [4.88, 9.95, 6.01], [0.63, 11.19, 4.49], [9.76, 3.48, 4.5], [3.84, 4.43, 10.0], [8.56, 6.46, 3.99], [8.14, 10.18, 2.0]], "Ta": [[5.11, 1.17, 5.05], [10.85, 9.23, 7.27], [9.21, 8.54, 10.51], [6.74, 4.63, 8.75], [1.55, 10.03, 10.36], [1.44, 4.78, 1.29]]}}, "density": {"method": "The volume that VASP's r²SCAN+rVV10 gave after the learned potential's quench.", "known_error": "It was 4% from the measured density (root mean square) in 45 oxide glasses and dense films.", "g_per_cm3": 5.63}, "thermal_conductivity": {"method": "Calculated by the harmonic theory of Allen and Feldman, in r²SCAN+rVV10 without spin, by our plane-wave PAW DFT code. That relaxed the cell's atoms again at its volume, to 0.003 eV/Å, and found its force constants by perturbation theory, at 500 eV and Γ. They were interpolated to 4×4×4 wavevectors, with the long-ranged forces of the Born charges. A mode's diffusivity sums its couplings to the others by the heat flux, and we gave that sum's delta function a Gaussian's standard deviation of 1 meV, which is four spacings of the lower half of the modes. The modes have Bose–Einstein statistics, and the structure is frozen at every temperature. Anharmonicity, the long free paths of sound waves, any electrons' heat and a film's interfaces are left out.", "known_error": "It usually reads low, and it failed its check on films. For about 55 bulk oxide glasses at room temperature, it gave a median 0.8 of the measured value, and 0.65 to 1.1 for eight in ten. About a quarter of those were measured as diffusivities, which we multiplied by our own heat capacities. For 19 oxide and nitride films the median was 0.8 too, but that range was 0.5 to 1.6, and it predicted the changes between one laboratory's films no better than assuming none. In–Zn and In–Ga–Zn oxides read 0.45 to 0.75, and no oxide of Hf or Zr could be checked. Other temperatures are nearly unchecked, and the cold values can be much lower still, as Si₃N₄'s was at 100 K.", "at_300_k_w_per_m_k": 0.582, "along_x_y_and_z_at_300_k_w_per_m_k": [0.565, 0.581, 0.599], "by_temperature_w_per_m_k": {"100 K": 0.332, "150 K": 0.433, "200 K": 0.501, "250 K": 0.548, "300 K": 0.582, "400 K": 0.624, "500 K": 0.648, "600 K": 0.663}}, "dielectric_response": {"method": "Perturbation theory in r²SCAN+rVV10 by our DFT code, on a shifted 2×2×2 mesh, with the ions' part from the harmonic modes at Γ. One soft mode can dominate that part in a cell.", "known_error": "These weren't themselves checked against measurements. In 356 oxide cells both constants were a median 2% above those of a method in VASP, whose static constant erred by about 25% against measured oxides. That one was 1.6 to 1.8 times too high for five of nine films with much La or Zr, and only 0.4 to 0.6 of the four highest measured constants, those of Nb₂O₅, SrTa₂O₆, LaLuO₃ and a bismuth borate.", "electronic_dielectric_constant": 3.64, "static_dielectric_constant": 18.2, "mean_born_charges_e": {"La": 4.09, "O": -2.22, "Si": 3.23, "Ta": 5.45}}, "run_times": ["r²SCAN+rVV10 relaxation, perturbation theory with a field and Allen–Feldman sums in our DFT code (99 atoms): 578 s on 16 vCPUs (AMD EPYC)."]}